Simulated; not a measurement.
{"formula": "Y4Ni3Ga16", "space_group": "P4/mmm", "property": "electric field gradients and quadrupole couplings", "method": {"name": "r²SCAN", "program": "our DFT code", "known_error": "In our tests on 74 crystals, 83 quadrupole couplings of various elements lay typically 10% from the measured ones, and within 25% four times in five, though small ones can be far off."}, "notes": ["The gradients are for atoms at rest. Vzz is the tensor's principal value of largest size. A coupling is the size of eQVzz/h, for the isotope's tabulated quadrupole moment Q (Stone, IAEA, INDC(NDS)-0833, 2021). A site's number counts its element's sites in the structure's order."], "caution": "Some of these results are doubtful; see the notes after them.", "structure": {"cell": {"a": 6.024, "c": 10.949}, "sites": [["Y", "4i", 0, 0.5, 0.1928], ["Ni", "1a", 0, 0, 0], ["Ni", "2e", 0, 0.5, 0.5], ["Ga", "2g", 0, 0, 0.2263], ["Ga", "2h", 0.5, 0.5, 0.1985], ["Ga", "4j", 0.283, 0.283, 0], ["Ga", "8r", 0.2539, 0.2539, 0.3828]], "relaxed_in": "r²SCAN", "starting_structure": "a calculated one from the Alexandria database"}, "values": {"sites": {"Y": {"Vzz_1e21_V_per_m2": 2.66, "asymmetry": 0.81}, "Ni1": {"Vzz_1e21_V_per_m2": 1.58, "asymmetry": 0.0, "isotope": "61Ni", "quadrupole_coupling_size_MHz": 6.19, "highest_NQR_line_MHz": 3.1}, "Ni2": {"Vzz_1e21_V_per_m2": -1.82, "asymmetry": 0.08, "isotope": "61Ni", "quadrupole_coupling_size_MHz": 7.12, "highest_NQR_line_MHz": 3.56}, "Ga1": {"Vzz_1e21_V_per_m2": 0.49, "asymmetry": 0.0, "Vzz_axis": "along c (towards a neighbouring Ni)", "isotope": "69Ga", "quadrupole_coupling_size_MHz": 2.02, "highest_NQR_line_MHz": 1.01}, "Ga2": {"Vzz_1e21_V_per_m2": 6.02, "asymmetry": 0.0, "Vzz_axis": "along c", "isotope": "69Ga", "quadrupole_coupling_size_MHz": 24.9, "highest_NQR_line_MHz": 12.5}, "Ga3": {"Vzz_1e21_V_per_m2": -2.66, "asymmetry": 0.73, "Vzz_axis": "at right angles to c", "isotope": "69Ga", "quadrupole_coupling_size_MHz": 11.0, "highest_NQR_line_MHz": 5.96}, "Ga4": {"Vzz_1e21_V_per_m2": 10.5, "asymmetry": 0.18, "Vzz_axis": "at 86° to its shortest bond (to Ni)", "isotope": "69Ga", "quadrupole_coupling_size_MHz": 43.3, "highest_NQR_line_MHz": 21.8}}}, "ground_state": {"method": "r²SCAN", "program": "our DFT code", "energy_above_hull_meV_per_atom": 17, "magnetic_order": "none"}, "notes_on_the_results": {"notes": ["At Ga1, a coarser mesh of k-points changes the gradient by 16%.", "By Löwdin's projections, Ga2's p orbital along the axis of Vzz holds 0.61 electrons, and the two across it 0.75 each on average; Ga3's p orbital along the axis of Vzz holds 0.76 electrons, and the two across it 0.71 each on average; Ga4's p orbital along the axis of Vzz holds 0.55 electrons, and the two across it 0.78 each on average. These counts move charge from anions to cations, so they compare only between sites with like neighbours, and to about 0.03 electron. In our tests such counts followed large changes of a gradient, but not always those of about 10%.", "The gradient at Ni1 and Ni2 is less sure than the known error says. In our repeats of gradients over 0.3 × 10²¹ V/m² that passed our other checks, our DFT code's and VASP's sizes differed by over a quarter at 17 of 48 sites of Ni and 12 of 44 of Ir, against 4% of all others.", "At Y, Ni1 and Ni2, a coarser mesh of k-points may change the gradient by up to a quarter, or by 0.04 × 10²¹ V/m² where it is small.", "Where the asymmetry is near 1, Vzz's sign and axis say little."]}, "run_times": {"this_property": ["Our DFT code, r²SCAN single point with electric field gradients, 2 runs (23 atoms): 31 s (486 k-points) and 57 s (216 k-points) on 16 vCPUs (Intel Xeon).", "Our DFT code, r²SCAN single point (23 atoms, 216 k-points): 25 s on 16 vCPUs (Intel Xeon).", "Together these used 30 vCPU-minutes."]}}